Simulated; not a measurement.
{"material": "Fd-3m SrPd₂(111) on Pm-3m LaCd(111)", "family": "joints between two conductors", "design": {"substrate": "LaCd", "film": "SrPd2", "fit": 1}, "method": "One abrupt interface between two stoichiometric slabs in vacuum, at 0 K, with the film strained to the substrate. Indices are on the axes of each space group's standard setting. Each crystal was relaxed beforehand in r²SCAN+rVV10 in VASP. The learned potential PET-MAD ranked its faces and endings, and with D3 chose the arrangement, and but for magnetic metals and some other magnets set the film's thinning and inner displacements and each slab's far face, which DFT holds as they are. r²SCAN+rVV10 in our DFT code (PAW, 480 eV, dipole correction) relaxed up to 6 Å on each side of the interface, and the same atoms of each slab alone, for up to three pairs of endings. The values are those of the pair with the highest work of separation less the cost of its two cuts, which is the potential's less what the bare slabs gain in DFT.", "check_against_measurements": {"summary": "The works were compared with published values for 30 pairs. The 6 pairs of solid elements, whose values rest on estimated surface energies, were 0.27 J/m² off (root mean square), but the 24 of a metal on a carbide, nitride or boride, mostly measured as liquid drops and then raised by 28% (the median by which the solid metals' calculated surface energies exceed their liquids' measured surface tensions), were 1.3 J/m² too high on average, and their differences hardly beat predicting none (1.15 against 1.26 J/m²). The work functions of 41 faces, nearly all of elements, were 0.31 eV off, and 0.11 eV too low on average. Works between other compounds, and the distance, are unchecked. About a fifth of the library was added after this comparison: most of its magnets, ordered alloys and semimetals, every crystal of over 24 atoms, and those with Pr, Nd or a noble gas.", "properties": {"work of separation": {"bar": "missed, with an error in a change of 1.18 J/m², against a bar of 0.45 and 1.44 for predicting no change", "least_change_taken_as_resolved": "1.45 J/m²"}, "contact potential": {"bar": "missed, with an error in a change of 0.41 eV, against a bar of 0.30 and 0.82 for predicting no change", "least_change_taken_as_resolved": "0.45 eV"}}}, "warnings": ["Nothing tests how far the two crystals would react in time, or whether this interface could be grown. Other faces, endings or oxygen contents can give very different values."], "substrate": {"formula": "LaCd", "space_group": "Pm-3m", "lattice_lengths_A": [3.905, 3.905, 3.905], "face": "(111)", "cells_in_the_ending": 1, "outer_planes_before_relaxing": "La, Cd at 1.1 Å, La at 2.3 Å", "on_the_relaxed_bare_face": "each element's outermost atom lies at a depth of 0.0 Å for La and 0.9 Å for Cd", "bare_work_function_eV": 2.48}, "film": {"formula": "SrPd2", "space_group": "Fd-3m", "lattice_lengths_A": [7.834, 7.834, 7.834], "face": "(111)", "cells_in_the_ending": 1, "outer_planes_before_relaxing": "Pd, Sr at 0.6 Å, Pd₃ at 2.3 Å", "on_the_relaxed_bare_face": "each element's outermost atom lies at a depth of 0.0 Å for Pd and 0.2 Å for Sr", "note": "The lattice lengths are the unstrained crystal's, and the bare levels the strained film's.", "bare_work_function_eV": 2.91}, "fit": "1 cell of SrPd₂(111) on 1 of LaCd(111), with [01-1] along [10-1], in 26.4 Å² and 30 atoms; the film is strained by −0.3% and −0.3% in the plane and +0.4% along its normal", "values": {"work_of_separation_J_per_m2": 2.68, "shortest_distance_across_A": 2.92, "contact_potential_eV": 0.42}, "standard_errors": {}, "definitions": {"work_of_separation_J_per_m2": "The energy to part the interface into two relaxed slabs, with the film still strained.", "shortest_distance_across_A": "The shortest distance between an atom of the substrate and one of the film.", "contact_potential_eV": "The film's work function less the substrate's, on the bare faces that join."}, "search": ["the learned potential PET-MAD, with D3's dispersion, relaxed 64 placings of 4 pairs of endings, and has a work of separation of 2.80 J/m² for this one", "LaCd ends, before relaxing and in one cell of its face, in La, Cd at 1.1 Å, La at 2.3 Å", "SrPd₂ ends, before relaxing and in one cell of its face, in Pd, Sr at 0.6 Å, Pd₃ at 2.3 Å"], "other_endings": ["in the same DFT with LaCd ending in Cd, La at 1.1 Å, Cd at 2.3 Å, which ranks 0.44 J/m² behind: contact potential −0.67 eV and work of separation 2.24 J/m², with a bare work function of 3.57 eV for LaCd and Pd–La nearest across (its joined cell's furthest atom, of Cd, moved 0.63 Å)", "in the same DFT with LaCd ending in Cd, La at 1.1 Å, Cd at 2.3 Å and SrPd₂ ending in Sr, Pd₃ at 1.7 Å, which ranks 0.72 J/m² behind: contact potential −1.47 eV and work of separation 1.97 J/m², with a bare work function of 3.57 eV for LaCd, a bare work function of 2.10 eV for SrPd₂ and Pd–Cd nearest across (its joined cell's furthest atom, of Sr, moved 0.31 Å)"], "bonding": "shortest distance across 2.92 Å (Pd–La, the film's atom first); contacts within 1.17 times their covalent radii and 0.7 Å of both atoms' shortest: Pd–La 26.5 per nm² at 2.92–3.25 Å, Sr–Cd 3.8 per nm² at 3.15 Å, Sr–La 11.4 per nm² at 3.50–3.51 Å", "structure": {"cell_A": [[5.523, 0.0, 0.0], [-2.761, 4.783, 0.0], [0.0, 0.0, 40.32]], "symbols": "Cd La Cd La Cd La Cd La Cd La Cd La Sr Pd Pd Pd Sr Pd Sr Pd Pd Pd Sr Pd Sr Pd Pd Pd Sr Pd", "substrate_atoms": 12, "positions_from_the_learned_potential_A": [[0.0, 3.18, 7.25], [2.76, 1.59, 8.13], [2.76, 4.78, 9.03], [-0.01, 3.19, 10.38], [2.76, 1.6, 11.44], [-2.76, 4.78, 12.55], [0.0, 3.19, 13.68], [2.77, 1.59, 14.71], [0.01, 0.0, 16.03], [0.01, 3.19, 17.19], [2.77, 1.59, 17.89], [0.01, 0.0, 19.59], [0.02, 0.0, 33.07], [0.02, 4.77, 31.45], [1.38, 2.4, 31.45], [-1.36, 2.4, 31.45], [0.02, 0.0, 29.73], [2.78, 1.6, 29.2], [0.02, 3.19, 28.63], [2.78, 3.19, 26.94], [4.16, 0.8, 26.94], [1.4, 0.8, 26.94], [0.01, 3.18, 25.25], [-2.74, 4.78, 24.66], [2.77, 1.59, 24.25], [0.01, 1.59, 22.36], [-1.37, 3.99, 22.37], [1.4, 3.99, 22.36], [2.77, 1.6, 21.02], [0.01, 3.19, 20.06]], "relaxed_positions_A": [[0.0, 3.18, 7.25], [2.76, 1.59, 8.13], [2.76, 4.78, 9.03], [-0.01, 3.19, 10.38], [2.76, 1.6, 11.44], [-2.76, 4.78, 12.55], [0.0, 3.19, 13.68], [2.77, 1.59, 14.73], [0.02, -0.01, 16.04], [-0.01, 3.2, 17.18], [2.76, 1.6, 17.89], [0.0, 0.0, 19.59], [0.01, -0.0, 33.1], [0.01, 4.77, 31.48], [1.38, 2.4, 31.48], [-1.36, 2.39, 31.48], [0.01, -0.0, 29.75], [2.78, 1.59, 29.22], [0.02, 3.18, 28.65], [2.78, 3.19, 26.97], [4.16, 0.8, 26.97], [1.4, 0.79, 26.97], [0.02, 3.19, 25.27], [-2.75, 4.78, 24.69], [2.78, 1.59, 24.25], [0.01, 1.59, 22.41], [-1.37, 3.99, 22.41], [1.4, 3.99, 22.41], [2.77, 1.6, 21.04], [0.01, 3.19, 20.1]], "largest_force_eV_per_A": 0.032}, "run_times": ["structure search with the learned potential PET-MAD and D3 (30 atoms): 147 s on 16 vCPUs (AMD EPYC).", "r²SCAN+rVV10 relaxation of a slab in our DFT code, 4 runs (18 to 30 atoms): 101 to 502 s each on 16 vCPUs (Intel Xeon).", "r²SCAN+rVV10 single point of a slab in our DFT code, 4 runs (18 to 30 atoms): 97 to 426 s each on 16 vCPUs (Intel Xeon).", "r²SCAN+rVV10 relaxation of a slab in our DFT code, 3 runs (12 to 30 atoms): 32 to 97 s each on 16 vCPUs (Intel Xeon).", "r²SCAN+rVV10 single point of a slab in our DFT code, 3 runs (12 to 30 atoms): 31 to 170 s each on 16 vCPUs (Intel Xeon)."]}